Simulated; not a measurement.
{"formula": "Ba4Co3NbO12", "space_group": "P1", "property": "a calculation that gave no result", "of": {"calculation": "the electrons' response", "settings": {"functional": "hse06"}}, "method": {"name": "the electrons' response in HSE06, for the crystal as relaxed in r²SCAN+U (U = 2.3 eV on Co)", "program": "dft"}, "notes": ["The remaining notes are on the crystal's structure and ground state.", "In our tests on oxides, the gap in r²SCAN with a U missed measured ones by 0.5 eV on average, and was about as often too wide as too narrow.", "r²SCAN+U can choose the wrong magnetic order, or give one to a crystal that really has none.", "With a U, an order of the d orbitals can distort a crystal far more than it really does."], "structure": {"cell": {"a": 5.66, "b": 5.664, "c": 9.822, "alpha": 73.47, "beta": 89.92, "gamma": 60.08}, "sites": [["Ba", "1a", 0, 0, 0], ["Ba", "1a", 0.1548, 0.6912, 0.4669], ["Ba", "1a", 0.5828, 0.8343, 0.7511], ["Ba", "1a", 0.7429, 0.517, 0.2251], ["Co", "1a", 0.2805, 0.4366, 0.847], ["Co", "1a", 0.3731, 0.2558, 0.1128], ["Co", "1a", 0.461, 0.0816, 0.377], ["Nb", "1a", 0.8696, 0.261, 0.6086], ["O", "1a", 0.0349, 0.4954, 0.9772], ["O", "1a", 0.0762, 0.8477, 0.734], ["O", "1a", 0.0808, 0.3484, 0.7368], ["O", "1a", 0.1596, 0.1786, 0.4912], ["O", "1a", 0.2703, 0.0256, 0.2412], ["O", "1a", 0.2714, 0.4618, 0.2393], ["O", "1a", 0.4698, 0.4933, 0.9791], ["O", "1a", 0.472, 0.0557, 0.9826], ["O", "1a", 0.5708, 0.3488, 0.7377], ["O", "1a", 0.6618, 0.1775, 0.4924], ["O", "1a", 0.6634, 0.673, 0.4939], ["O", "1a", 0.7105, 0.0233, 0.2427]], "relaxed_in": "r²SCAN+U (U = 2.3 eV on Co)", "starting_structure": "a guess, made by putting other elements into another crystal's structure, and relaxing or resizing it with learned potentials"}, "ground_state": {"method": "r²SCAN+U", "program": "dft", "energy_above_hull_meV_per_atom": 0, "magnetic_order": "antiferromagnetic"}, "notes_on_the_results": {"notes": ["The electrons did not reach self-consistency.", "The remaining notes are on the crystal's structure and ground state.", "The crystal's structure is within 0.1 Å of space group R3m.", "The crystal's relaxation began in space group R-3m with 20 atoms in the primitive cell, and didn't keep that symmetry."]}, "run_times": {"this_calculation": ["HSE06 single point, with its SCF unconverged, 2 runs (40 atoms, 16 k-points, spin-polarised): 5.4 to 10 min each on 16 vCPUs (AMD EPYC)."]}}